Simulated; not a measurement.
{"formula": "Li2MgCdAs2", "space_group": "P-4m2", "property": "spin–orbit splittings at the band edges", "method": {"name": "r²SCAN with spin–orbit coupling", "program": "dft", "known_error": "In our tests on 11 semiconductors with no atom heavier than tellurium, r²SCAN's split-off energies were typically 5% under the measured ones (in Carrier and Wei, arXiv:cond-mat/0403409), while its gaps are usually too narrow, and its spin splittings have had only one test against measurement (Sakano et al., arXiv:1205.3005)."}, "notes": ["The bands, and so the gap, were made self-consistent with spin–orbit coupling, with no atom moved.", "The remaining notes are on the crystal's structure and ground state.", "The gap in r²SCAN is typically 20 to 30% too narrow, by our tests."], "values": {"r²SCAN_gap_without_the_coupling_eV": 1.34, "r²SCAN_gap_with_the_coupling_eV": 1.25, "valence_top_at": "Γ", "conduction_bottom_at": "Γ", "valence_split_off_energy_eV": 0.27, "valence_spin_splitting_meV": 0, "valence_spin_splitting_coefficient_α_eV_Å": "under 0.05", "conduction_spin_splitting_meV": 0, "conduction_spin_splitting_coefficient_α_eV_Å": "under 0.05"}, "structure": {"cell": {"a": 4.401, "c": 6.208}, "sites": [["Li", "1a", 0, 0, 0], ["Li", "1c", 0.5, 0.5, 0.5], ["Mg", "1b", 0.5, 0.5, 0], ["Cd", "1d", 0, 0, 0.5], ["As", "2g", 0, 0.5, 0.2416]], "relaxed_in": "r²SCAN", "starting_structure": "a calculated one, made by putting other elements into a structure from the Materials Project or the Crystallography Open Database and relaxing it with the learned potential PET-OMat"}, "ground_state": {"method": "r²SCAN", "program": "dft", "energy_above_hull_meV_per_atom": 2, "magnetic_order": "none"}, "notes_on_the_results": {"notes": ["Without the coupling, the valence edge at Γ has three levels within 140 meV. With it, the second pair of levels there lies 76 meV lower than the first, and the third 331 meV lower. That fits one threefold level which the crystal field has split, with a split-off energy of 266 meV, though the levels' orbitals weren't examined.", "Without the coupling, the conduction edge isn't a threefold level that lies clear of the other bands, so it gets no split-off energy.", "Spins at the valence edge: the band's two branches lie within 1 meV of each other. Near Γ they have no splitting that is linear in k, or one with a coefficient under 0.05 eV Å. The fit gives about 0.033, which is too small to be resolved here.", "Spins at the conduction edge: the band's two branches lie within 1 meV of each other. Near Γ they have no splitting that is linear in k, or one with a coefficient under 0.05 eV Å."]}, "run_times": {"this_property": ["r²SCAN+SOC single point with band energies (6 atoms, 72 k-points, with a search for the band edges over many further k-points): 8 s on 16 vCPUs (AMD EPYC)."]}}